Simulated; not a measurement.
{"formula": "Sr2MgAg2", "space_group": "C2/m", "property": "orbital make-up of the electronic states", "method": {"name": "r²SCAN, with Löwdin's projections of the states", "program": "our DFT code", "known_error": "In our tests on 61 crystals, our DFT code and VASP agreed within 0.05 eV on a centre and 1 point on a share nine times in ten, but another choice of orbitals often changes a share by 10 to 60% of itself, and typically moves a centre by 0.1 eV, or by 0.3 for an early metal's d and 0.7 for a metal's p."}, "notes": ["Our DFT code projects the states on free atoms' orbitals, made orthogonal by Löwdin's method, and our own script averages over energy, so counts and shares are approximate.", "A shell's centre is the mean energy of the middle 80% of its filled states, over all its element's atoms, and its marks are the means around their 10% and 90% points. Its count includes its share of the bonds, so a formally empty shell has one too.", "Energies are from the Fermi level, and states are counted down to −12 eV. A shell may have gaps between its marks, so its centre is a mean and needn't be a level. Weight in a distant band can pull a mark far out, and the centre too.", "Densities of states are of both spins, and are converged to about 5%, except beside narrow peaks and in dips. Those at the Fermi level are averaged over about 0.1 eV, so beside a steep edge they take in its tail.", "The empty d shell of Sr is projected on for the shares, and not for the counts.", "The d shell of Sr is wide enough to take in part of the neighbours' states, so its weight at the Fermi level can be too high."], "caution": "Some of these results are doubtful; see the notes after them.", "structure": {"cell": {"a": 12.765, "b": 4.606, "c": 11.632, "beta": 119.09}, "sites": [["Sr", "4i", 0.0085, 0, 0.1764], ["Sr", "4i", 0.1841, 0, 0.6109], ["Mg", "4i", 0.2752, 0, 0.1194], ["Ag", "4i", 0.3708, 0, 0.9404], ["Ag", "4i", 0.4956, 0, 0.6197]], "relaxed_in": "r²SCAN", "starting_structure": "a calculated one from the Alexandria database"}, "values": {"filled_shells": {"Ag 4d": {"electrons_per_atom": 9.9, "centre_eV": -5.1, "lower_mark_eV": -5.5, "upper_mark_eV": -4.6}}, "states_at_the_fermi_level_per_eV_per_atom": 0.52, "mean_states_per_eV_per_atom_in_ranges_from_the_fermi_level": {"−1.5 to 0 eV": 0.42, "−0.3 to 0 eV": 0.5, "0 to 0.3 eV": 0.67, "0 to 1.5 eV": 0.8}, "shares_at_the_fermi_level_percent": {"Sr 4d": 49, "Ag 4d": 2, "the rest": 49}, "states_at_the_fermi_level_per_eV_per_atom_of_its_element": {"Sr 4d": 0.64, "Ag 4d": 0.027}}, "ground_state": {"method": "r²SCAN", "program": "our DFT code", "energy_above_hull_meV_per_atom": 14, "magnetic_order": "none"}, "notes_on_the_results": {"notes": ["Within 1.5 eV of the Fermi level the density of states, per eV and atom and averaged over about 0.1 eV, is highest (0.94) at +0.95 eV. Within 1.5 eV of the Fermi level it is lowest (0.33) at −0.70 eV.", "The rest of the states lies in shells that aren't named, such as most elements' outer s, or in no orbital, as between the atoms. At the Fermi level it is so large that the named shells are a poor description. Most metals' empty p shells aren't projected on, so their neighbours' counts and shares take in part of that weight."]}, "run_times": {"this_property": ["Our DFT code, r²SCAN single point with density of states, 2 runs (10 atoms, 8×8×8 k-mesh, 16×16×16 k-mesh for the density of states): 2.2 to 2.5 min each on 16 vCPUs (AMD EPYC).", "Of these, the runs added for the analysis of the shells (methods run: r²SCAN) used 35 vCPU-minutes.", "Of these, the runs added for the analysis of the Fermi level (methods run: r²SCAN) used 39 vCPU-minutes.", "A calculation may also rest on runs that weren't added for it."]}}